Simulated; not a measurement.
{"material": "amorphous Hf₄₂Ti₃₁Ta₂₇ oxide", "nominal_atomic_percent": {"Hf": 13.4, "O": 68.1, "Ta": 8.61, "Ti": 9.89}, "how_its_cells_were_made": "The learned potential PET-MAD-S 1.6 cooled 6 melts of about 98 atoms (starting temperature 4400 to 4500 K) at 97 to 290 K/ps, with its pressure corrected to DFT's, to 45% of their starting temperature, and then to 300 K in a few ps. VASP, in r²SCAN+rVV10 without spin, then relaxed each glass's atoms and volume at 0 K. Springs kept the hot anions from pairing. So fast a quench leaves more disorder than a real glass has, and the composition may really crystallise or unmix.", "cells": 6, "density": {"method": "The volume that VASP's r²SCAN+rVV10 gave after the learned potential's quench.", "known_error": "It was 4% from the measured density (root mean square) in 45 oxide glasses and dense films.", "g_per_cm3": 7.49}, "thermal_conductivity": {"method": "Calculated by the harmonic theory of Allen and Feldman, in r²SCAN+rVV10 without spin, by our plane-wave PAW DFT code. That relaxed each cell's atoms again at its volume, to 0.003 eV/Å, and found its force constants by perturbation theory, at 500 eV and Γ. They were interpolated to 4×4×4 wavevectors, with the long-ranged forces of the Born charges. A mode's diffusivity sums its couplings to the others by the heat flux, and we gave that sum's delta function a Gaussian's standard deviation of 1.1 to 1.2 meV, which is four spacings of the lower half of the modes. The modes have Bose–Einstein statistics, and the structure is frozen at every temperature. Anharmonicity, the long free paths of sound waves, any electrons' heat and a film's interfaces are left out.", "known_error": "It usually reads low, and it failed its check on films. For about 55 bulk oxide glasses at room temperature, it gave a median 0.8 of the measured value, and 0.65 to 1.1 for eight in ten. About a quarter of those were measured as diffusivities, which we multiplied by our own heat capacities. For 19 oxide and nitride films the median was 0.8 too, but that range was 0.5 to 1.6, and it predicted the changes between one laboratory's films no better than assuming none. In–Zn and In–Ga–Zn oxides read 0.45 to 0.75, and no oxide of Hf or Zr could be checked. Other temperatures are nearly unchecked, and the cold values can be much lower still, as Si₃N₄'s was at 100 K.", "numerical_tests": "In tests on three to fourteen oxide cells each, other k-points, a higher cutoff or HSE06 moved the value at 300 K by under 2%. Twice the atoms moved Al₂O₃'s by 2%, and SiO₂'s by −1 ± 8%. VASP's force constants, with our own sum, agreed within 3% in two cells.", "cautions": ["Some of these results are doubtful; see the notes after them."], "at_300_k_w_per_m_k": 0.83, "its_standard_error_over_the_cells": 0.02, "by_cell_at_300_k_w_per_m_k": {"1": 0.811, "2": 0.826, "3": 0.819, "4": 0.833, "5": 0.919, "6": 0.772}, "thermal_diffusivity_at_300_k_mm2_per_s": 0.331, "by_temperature_w_per_m_k": {"100 K": 0.388, "150 K": 0.546, "200 K": 0.67, "250 K": 0.762, "300 K": 0.83, "400 K": 0.918, "500 K": 0.969, "600 K": 1.0}, "notes_on_the_results": {"cautions": ["In cells 2, 3 and 6, some interpolated modes away from Γ are imaginary, and are left out."]}}, "minimum_thermal_conductivity": {"method": "Cahill and Pohl's formula, for comparison, with the speeds of sound from Voigt's averages of VASP's r²SCAN+rVV10 elastic constants. For those a learned potential proposed how the ions follow a strain.", "known_error": "For about 75 oxides and nitrides, the value at 300 K was a median 1.0 times the measured one, and 0.7 to 1.6 for eight in ten. Such cells' Young's moduli average about a fifth under the measured ones, so the speeds are probably a tenth low.", "longitudinal_and_transverse_speeds_km_per_s": [4.93, 2.54], "at_300_k_w_per_m_k": 0.94, "at_high_temperature_w_per_m_k": 1.0}, "thermodynamics": {"method": "Our harmonic sums over the same r²SCAN+rVV10 modes of our DFT code, at constant volume.", "known_error": "They weren't checked against measurements. They leave out anharmonicity, expansion, the glass transition and the configurational entropy.", "heat_capacity_j_per_g_k": {"100 K": 0.135, "150 K": 0.205, "200 K": 0.261, "250 K": 0.304, "300 K": 0.335, "400 K": 0.376, "500 K": 0.4, "600 K": 0.415}, "vibrational_entropy_at_300_k_j_per_k_and_mole_of_atoms": 19.2, "zero_point_energy_mev_per_atom": 71.6}, "vibrations": {"method": "Our sums over the same harmonic r²SCAN+rVV10 modes and Allen–Feldman diffusivities of our DFT code, with the cells pooled. A participation ratio is 1 where all atoms share a mode's energy equally.", "known_error": "They weren't checked against measurements. In four cells of various glasses, VASP's wavenumbers agreed within about 5 cm⁻¹ (root mean square). So small a cell describes the lowest band poorly, and overstates a localised mode's participation ratio.", "columns": ["per cent of the modes", "their mean diffusivity in mm²/s", "per cent of the conductivity at 300 K", "their mean participation ratio at Γ", "per cent of the infrared intensity at Γ, by the Born charges of every cell"], "by_wavenumber_per_cm": {"0 to 50": [1.7, 0.869, 6.1, 0.19, 0.1], "50 to 100": [7.2, 0.463, 13.6, 0.22, 0.8], "100 to 150": [8.8, 0.373, 13.0, 0.27, 1.5], "150 to 200": [8.5, 0.317, 10.5, 0.35, 3.3], "200 to 250": [7.7, 0.279, 8.0, 0.38, 5.0], "250 to 300": [7.7, 0.294, 8.0, 0.38, 8.7], "300 to 350": [7.5, 0.299, 7.6, 0.4, 10.3], "350 to 400": [6.8, 0.296, 6.4, 0.37, 9.6], "400 to 450": [7.0, 0.294, 6.0, 0.35, 8.6], "450 to 500": [6.8, 0.274, 5.1, 0.35, 10.6], "500 to 550": [5.9, 0.259, 3.8, 0.31, 9.8], "550 to 600": [5.3, 0.271, 3.3, 0.28, 7.5], "600 to 650": [4.6, 0.292, 2.7, 0.28, 6.9], "650 to 700": [3.4, 0.296, 1.8, 0.25, 5.5], "700 to 750": [2.7, 0.351, 1.5, 0.24, 3.2], "750 to 800": [2.7, 0.333, 1.3, 0.24, 3.0], "800 to 850": [2.3, 0.278, 0.8, 0.16, 1.8], "850 to 900": [1.8, 0.209, 0.4, 0.12, 2.0], "900 to 950": [1.0, 0.182, 0.2, 0.08, 1.3], "950 to 1000": [0.5, 0.106, 0.0, 0.04, 0.7]}}, "dielectric_response": {"method": "Perturbation theory in r²SCAN+rVV10 by our DFT code, on a shifted 2×2×2 mesh, with the ions' part from the harmonic modes at Γ. One soft mode can dominate that part in a cell, so these are medians over every cell.", "known_error": "These weren't themselves checked against measurements. In 356 oxide cells both constants were a median 2% above those of a method in VASP, whose static constant erred by about 25% against measured oxides. That one was 1.6 to 1.8 times too high for five of nine films with much La or Zr, and only 0.4 to 0.6 of the four highest measured constants, those of Nb₂O₅, SrTa₂O₆, LaLuO₃ and a bismuth borate.", "electronic_dielectric_constant": 4.76, "static_dielectric_constant": 21.8, "mean_born_charges_e": {"Hf": 5.24, "O": -2.52, "Ta": 6.13, "Ti": 4.86}}, "notes_on_the_results": {"remarks": ["1 of the 6 melts showed Bragg peaks at first, and ended amorphous only when cooled again, faster."]}, "run_times": ["r²SCAN+rVV10 relaxation, perturbation theory with a field and Allen–Feldman sums in our DFT code, 6 runs (97 to 101 atoms): 543 to 750 s each on 16 vCPUs (AMD EPYC)."]}